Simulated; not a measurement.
{"formula": "IrAl5", "space_group": "I4/mcm", "property": "relaxed structure and formation energy", "method": {"name": "r²SCAN", "program": "dft", "known_error": "On alloys and other crystals with few anions or none in our tests, it missed measured formation enthalpies by 0.05 eV per atom and volumes by 1.5% on average. Its competing phases and elements may have used one too. Put on one zero, their energies agreed within 0.13 meV per atom in nine of ten, but about one magnetic run in fifty ended in another state."}, "notes": ["A learned potential took the relaxation's first steps, and DFT finished it. No distortion of lower symmetry was looked for, except any that an order of spins or orbitals brings, so the crystal may be unstable against one.", "The values with spin–orbit coupling rest on a further run, with no atom moved. All the others leave it out.", "The hull is built from a list of measured and predicted phases of these elements, in the same method. Most of those were relaxed by a learned potential and then loosely by DFT, which in a few left the potential's cell as it was.", "In our tests the cohesive energies of 22 transition metals missed by 0.4 eV per atom on average, and a compound carries its elements' errors in proportion.", "The states at the Fermi level are averaged over about 0.1 eV.", "A label such as Al1 counts that element's sites, in the structure's order.", "The formation energy is relative to fcc Ir and fcc Al.", "Our list of phases has no other structure of this formula, so none was compared."], "structure": {"cell": {"a": 6.421, "c": 9.661}, "sites": [["Ir", "4a", 0, 0, 0.25], ["Al", "4c", 0, 0, 0], ["Al", "16l", 0.153, 0.653, 0.145]], "relaxed_in": "r²SCAN", "before_relaxation": {"source": "a calculated one from the Alexandria database", "space_group": "I4/mcm", "cell": {"a": 6.429, "c": 9.769}, "sites": [["Ir", "4a", 0, 0, 0.25], ["Al", "4c", 0, 0, 0], ["Al", "16l", 0.1527, 0.6527, 0.1442]]}}, "values": {"formation_energy_eV_per_atom": -0.493, "energy_above_hull_meV_per_atom": 10, "cohesive_energy_eV_per_atom": 4.67, "band_gap_eV": 0.0, "states_at_fermi_level_per_eV_per_atom": 0.26, "unenhanced_sommerfeld_coefficient_mJ_per_K2_per_mol_of_atoms": 0.61, "density_g_per_cm3": 5.45, "volume_Å3_per_atom": 16.6, "magnetic_order": "none", "formation_energy_with_spin_orbit_eV_per_atom": -0.487, "band_gap_with_spin_orbit_eV": 0.0, "states_at_fermi_level_with_spin_orbit_per_eV_per_atom": 0.26, "dimensions_of_bonding": 3, "is_polar": false, "nearest_neighbours_Å": {"Ir–Al": 2.42}, "neighbours": {"Ir": "10 Al (2 at 2.42 and 8 at 2.64 Å)", "Al1": "2 Ir at 2.42 Å (180° apart) and 8 Al at 2.81 Å", "Al2": "2 Ir at 2.64 Å and 7 Al at 2.69 to 2.82 Å"}, "lowest_mixture_of_other_formulas": [{"formula": "Ir2Al9", "space_group": "P2_1/c", "share_of_atoms": 0.917, "formation_energy_eV_per_atom": -0.549, "structure_is_from": "the Materials Project"}, {"formula": "Al", "share_of_atoms": 0.083}], "energy_above_that_mixture_meV_per_atom": 10}, "notes_on_the_results": {"notes": ["The relaxed crystal is itself among the listed phases, one from Alexandria.", "No moments survive from a start with parallel spins.", "Its electrons could fill whole bands, but these overlap the next by at least 0.76 eV."]}, "run_times": {"relaxation_and_ground_state": ["The learned potential PET-MAD, first guess at the structure, which DFT may not use (12 atoms): 11 s on 4 vCPUs (AMD EPYC).", "r²SCAN single point, 4 runs (12 atoms): from 8 s (200 k-points, light settings) to 12 s (200 k-points, spin-polarised, light settings) on 4 vCPUs (AMD EPYC), summing to 40 s.", "r²SCAN relaxation (12 atoms, 200 k-points, 5 steps): 6 s on 16 vCPUs (AMD EPYC).", "r²SCAN single point with band energies, 2 runs (12 atoms, 6×6×6 k-mesh): 6 s (bands at 106 k-points) and 8 s (bands at 339 k-points) on 16 vCPUs (AMD EPYC).", "r²SCAN single point with band energies, 2 runs (12 atoms, 6×6×6 k-mesh): 7 s (bands at 23 k-points) and 7 s (bands at 22 k-points) on 4 vCPUs (AMD EPYC).", "r²SCAN single point with density of states (12 atoms, 5×5×5 k-mesh, 10×10×10 k-mesh for the density of states): 6 s on 16 vCPUs (AMD EPYC).", "r²SCAN+SOC single point with density of states (12 atoms, 5×5×5 k-mesh, 10×10×10 k-mesh for the density of states): 12 s on 16 vCPUs (AMD EPYC).", "Together these used 14 vCPU-minutes."]}}